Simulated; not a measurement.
{"formula": "HfNi5", "space_group": "P6/mmm", "property": "optical response and colour of a metal", "method": {"name": "r²SCAN", "program": "dft", "known_error": "In our tests on 21 metals, its reflectance near 633 nm missed the measured one by 4 percentage points in the median, but by 19 to 28 in copper, TiN and AuAl₂, and in an earlier test by 38 in VN."}, "notes": ["The spectrum is that of independent particles, without local fields or spin–orbit coupling. The free electrons' damping isn't calculated, but taken as 0.1 eV. The transitions between bands are smeared by 0.1 eV, and their lifetimes, which would smooth peaks and dips, are left out.", "A reflectance is a flat surface's at normal incidence, and the colour is that of its mirror reflection in daylight. They and ε are means over polarisations. The film is free-standing and has that mean ε, and the sunlight is AM1.5G. The sphere is far smaller than the wavelength, and a value for a range is a mean over photon energy.", "These are the figures of the magnetic order that is given, and can change much with that order. The plasma energy and colour can be far off if the moments are false.", "The lowest plasmon is taken as the first energy at which ε₁ rises through zero with an ε₂ under 2, or under 5 if that zero is sharp. The strongest peak of energy loss can lie far higher. Over 8 eV ε₁ often grazes zero, so the plasmon can be many eV wide, and another zero could have counted. Its energy hasn't been tested against measurement."], "caution": "The crystal's structure or ground state is in some doubt; see the notes after the results.", "structure": {"cell": {"a": 4.68, "c": 3.907}, "sites": [["Hf", "1a", 0, 0, 0], ["Ni", "2c", "1/3", "2/3", 0], ["Ni", "3g", 0.5, 0, 0.5]], "relaxed_in": "r²SCAN", "starting_structure": "a guess, made by putting other elements into a known structure and scaling its cell"}, "values": {"unscreened_plasma_energy_of_free_electrons_eV": 4.35, "least_unscreened_plasma_energy_over_polarisations_eV": 4.11, "polarisation_of_plasmon_and_onset": "along c", "lowest_plasmon_eV": 14.51, "interband_onset_eV": null, "reflectance_percent": {"450 nm": 59, "550 nm": 63, "633 nm": 64, "650 nm": 65}, "permittivity_at_633_nm": {"ε1": -7.7, "ε2": 23}, "interband_ε2": {"0.5 eV": 101, "0.75 eV": 74, "1 eV": 47, "1.25 eV": 42, "1.5 eV": 34, "2 eV": 23, "3 eV": 13, "5 eV": 7.3}, "plasmonic_quality_−ε1/ε2_at_633_nm": 0.33, "colour_CIELAB": {"L*": 83, "a*": -1, "b*": 4, "C*": 4}, "sunlight_absorbed_by_an_opaque_piece_percent": 32, "daylight_through_a_10_nm_film_percent": 20, "width_of_hyperbolic_range_eV": 0.0, "absorption_of_a_small_sphere_in_water_um2_per_um3": {"400 to 700 nm": 15, "700 to 1350 nm": 3.4}, "mean_interband_ε2_from_800_to_2500_nm": 57}, "ground_state": {"method": "r²SCAN", "program": "dft", "energy_above_hull_meV_per_atom": 68, "magnetic_order": "ferromagnetic"}, "notes_on_the_results": {"notes": ["The free electrons' plasma energy is 4.35 eV (4.1 across c and 4.8 along c). The plasmon is given for light polarised along c, where the crystal conducts best. That polarisation's ε₁ first rises through zero at 8.71 eV, but with an ε₂ of 2.1 that is too damped to count as a plasmon. With such a loss a zero counts only if its width is under a fifth of its energy, and this one's width is 2.83 eV. The lowest zero that is sharp, or has little loss, is the plasmon at 14.51 eV.", "Up to 8 eV, the mean ε₂ of the transitions between bands has a local peak of 8.5 at 5.3 eV. For light polarised along c, the ε₂ of the transitions between bands is already over 1 at 0.3 eV, the lowest energy that is looked at, so no onset is given. A clear window, in which it stays under 1 just above the plasmon, is looked for only where the plasmon lies under 5 eV.", "At 633 nm, depending on the polarisation, it reflects 63% across c and 68% along c, a contrast of 6 points by the unrounded values.", "The absorption of a small sphere of it in water has no strong, clear peak between 0.5 and 5 eV, but rises to 67 μm² per μm³ by 5 eV. The sphere's plasmon needs ε₁ near −3.5 and a small ε₂.", "The remaining notes are on the crystal's structure and ground state.", "Another structure of this formula, one from the Materials Project in space group F-43m, lies 49 meV per atom below the crystal.", "DFT often gives a metal weak moments that the real one lacks, so this one's may not be real."]}, "run_times": {"this_property": ["r²SCAN single point with independent-particle optics (6 atoms, 1,404 k-points, 115 bands, k·p interpolation between the k-points, spin-polarised): 2.6 min on 4 vCPUs (Intel Xeon)."]}}